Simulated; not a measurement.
{"material": "amorphous B₄₆H₂₇N₂₇ at 2.744 g/cm³", "nominal_atomic_percent": {"B": 46.0, "H": 27.0, "N": 27.0}, "how_its_cells_were_made": "Learned potentials (NEPs) cooled 6 melts of about 122 atoms (starting temperature 4000 K) at 8.8 to 140 K/ps, at the stated density. Of several coolings of each, the amorphous one of lowest energy was annealed by the learned potential PET-MAD. The amorphous ones were 6 from NEP89. VASP, in r²SCAN+rVV10 without spin, then relaxed each glass's atoms at 0 K. Springs hindered gas molecules from forming while it was hot. The density is an input. So fast a quench leaves far more dangling bonds than a real film has, and the composition may really crystallise or unmix.", "cell": "Number 4 of 6. One cell's values scatter about the glass's.", "atoms_in_the_cell": {"B": 56, "H": 33, "N": 33}, "structure": {"method": "A learned potential's quench, last relaxed in r²SCAN+rVV10 by our DFT code.", "cubic_cell_side_angstrom": 8.734, "positions_angstrom": {"B": [[8.28, 6.0, 8.66], [1.39, 7.97, 6.33], [1.26, 1.19, 4.95], [1.89, 4.21, 2.08], [4.76, 3.74, 0.65], [2.56, 6.97, 3.73], [0.71, 0.12, 2.76], [1.79, 1.42, 7.4], [1.12, 2.72, 4.19], [7.72, 0.19, 4.56], [6.71, 2.65, 7.21], [2.57, 1.83, 0.98], [8.22, 5.61, 2.67], [8.29, 0.68, 6.89], [0.16, 1.47, 0.54], [4.11, 3.32, 4.69], [3.48, 5.58, 3.55], [1.84, 5.42, 3.35], [1.56, 7.18, 7.79], [6.65, 1.06, 8.67], [0.67, 3.86, 8.04], [7.88, 5.06, 6.14], [3.71, 1.28, 5.55], [5.4, 0.58, 3.92], [4.36, 1.77, 7.87], [1.0, 7.46, 4.76], [1.5, 5.88, 1.71], [6.38, 6.61, 7.27], [0.29, 4.0, 1.62], [8.38, 3.55, 4.1], [2.67, 5.16, 0.83], [1.41, 4.61, 4.85], [2.6, 3.91, 3.71], [4.89, 5.05, 4.42], [4.05, 6.74, 4.65], [6.5, 3.67, 5.84], [6.39, 6.22, 3.04], [0.37, 6.0, 4.1], [6.9, 4.3, 7.34], [2.37, 6.96, 0.63], [2.71, 7.95, 5.16], [1.34, 8.24, 0.47], [4.15, 7.0, 6.33], [4.86, 0.83, 1.58], [4.56, 5.58, 2.3], [5.92, 0.38, 6.32], [2.43, 5.83, 7.61], [4.64, 4.67, 6.97], [6.52, 3.81, 2.42], [7.24, 0.11, 2.17], [5.87, 7.46, 0.81], [2.95, 8.32, 6.92], [7.18, 3.1, 0.14], [2.73, 3.44, 8.0], [2.35, 2.55, 2.62], [3.04, 1.12, 3.25]], "H": [[6.39, 4.96, 0.61], [4.88, 7.61, 2.58], [7.6, 7.88, 8.53], [2.08, 4.95, 5.75], [0.76, 7.75, 2.41], [1.97, 0.39, 2.57], [7.39, 1.99, 5.14], [4.58, 5.66, 0.24], [4.43, 2.96, 1.49], [8.28, 1.87, 2.54], [7.69, 7.76, 2.02], [6.2, 2.66, 2.59], [3.6, 0.23, 0.28], [6.69, 6.84, 3.97], [3.49, 7.7, 7.74], [6.9, 6.66, 5.26], [1.61, 3.07, 6.19], [2.52, 2.92, 0.42], [7.22, 6.13, 2.15], [7.82, 2.38, 6.85], [4.68, 2.74, 3.86], [3.41, 7.44, 0.87], [3.39, 2.69, 5.47], [0.26, 8.02, 0.78], [8.2, 7.06, 6.13], [1.12, 2.34, 2.92], [4.88, 7.36, 0.17], [5.1, 7.97, 7.76], [6.73, 2.11, 0.76], [6.46, 2.66, 4.03], [0.34, 6.88, 7.96], [4.89, 7.46, 4.22], [2.78, 7.65, 2.81]], "N": [[5.05, 0.88, 5.25], [2.02, 4.64, 8.33], [3.9, 1.18, 0.54], [6.74, 0.31, 3.55], [0.11, 5.63, 1.23], [4.4, 0.73, 2.87], [5.71, 4.87, 3.19], [7.34, 0.31, 5.91], [4.2, 3.34, 7.92], [8.33, 4.85, 7.61], [5.84, 5.26, 7.56], [5.06, 4.16, 5.56], [0.94, 0.74, 6.42], [8.48, 1.05, 1.98], [5.41, 6.88, 2.12], [5.79, 1.41, 7.51], [0.42, 0.11, 4.21], [8.01, 0.74, 8.28], [8.69, 4.78, 4.99], [7.08, 6.96, 8.62], [7.98, 4.08, 2.73], [5.42, 7.7, 6.84], [6.12, 0.26, 1.11], [8.69, 3.07, 0.44], [7.15, 2.89, 4.74], [2.7, 0.71, 4.65], [3.66, 5.77, 6.96], [3.28, 1.09, 6.99], [1.55, 1.03, 0.2], [4.15, 5.06, 0.96], [1.59, 2.88, 7.19], [7.37, 6.46, 6.14], [6.27, 4.0, 0.94]]}}, "density": {"method": "It's an input.", "g_per_cm3": 2.74}, "pressure": {"method": "The static pressure at that density, in r²SCAN+rVV10 by our DFT code.", "known_error": "It was within 1.5 GPa of VASP's in 19 films. It depends on the quench, and isn't a prediction of a deposited film's stress.", "caution": "Some of these results are doubtful; see the notes after them.", "gpa": 27.5, "notes_on_the_results": {"caution": ["At this density the quenched network is strongly compressed, so the values below aren't those of a film that is free of stress."]}}, "thermal_conductivity": {"method": "Calculated by the harmonic theory of Allen and Feldman, in r²SCAN+rVV10 without spin, by our plane-wave PAW DFT code. That relaxed the cell's atoms again at its volume, to 0.003 eV/Å, and found its force constants by perturbation theory, at 500 eV and the k-point (¼, ¼, ¼). They were interpolated to 4×4×4 wavevectors, with the long-ranged forces of the Born charges. A mode's diffusivity sums its couplings to the others by the heat flux, and we gave that sum's delta function a Gaussian's standard deviation of 2.5 meV, which is four spacings of the lower half of the modes. The modes have Bose–Einstein statistics, and the structure is frozen at every temperature. Anharmonicity, the long free paths of sound waves, any electrons' heat and a film's interfaces are left out.", "known_error": "It failed its check, and can read far too low. For 17 films of silicon nitride, silicon and carbon at room temperature, it gave a median 0.7 of the measured value, and 0.4 to 1.0 for eight in ten. It told them apart no better than one constant does. Hydrogenated silicon came out at a third of the measured value, and a bulk diamond-like carbon at under a tenth. Three carbon films read 0.8 to 1.5 at room temperature, and 0.4 to 0.9 at 100 K.", "cautions": ["Some of these results are doubtful; see the notes after them."], "at_300_k_w_per_m_k": 1.92, "along_x_y_and_z_at_300_k_w_per_m_k": [2.11, 1.53, 2.13], "by_temperature_w_per_m_k": {"100 K": 0.496, "150 K": 0.907, "200 K": 1.3, "250 K": 1.64, "300 K": 1.92, "400 K": 2.34, "500 K": 2.62, "600 K": 2.81}, "notes_on_the_results": {"cautions": ["In this cell, halving or doubling the Gaussian changes the value at 300 K by 14%.", "In this cell, halving or doubling the Gaussian changes the value at 100 K by 41%."]}}, "dielectric_response": {"method": "Perturbation theory in r²SCAN+rVV10 by our DFT code, on a shifted 2×2×2 mesh, with the ions' part from the harmonic modes at Γ. One soft mode can dominate that part in a cell.", "known_error": "These weren't checked against measurements, and defect levels in a quenched cell's gap can inflate them. In 16 cells the electronic constant was a median 7% above that of a method in VASP, and the static one 11%.", "electronic_dielectric_constant": 6.85, "static_dielectric_constant": 11.1, "mean_born_charges_e": {"B": 1.24, "H": -0.04, "N": -2.06}}, "run_times": ["r²SCAN+rVV10 relaxation, perturbation theory with a field and Allen–Feldman sums in our DFT code (122 atoms): 438 s on 16 vCPUs (AMD EPYC)."]}